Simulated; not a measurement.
{"material": "amorphous In₈₀Si₂₀ oxide", "family": "amorphous oxide semiconductors", "design": {"base": "In", "second": "Si", "second_percent": 20, "third": null, "third_percent": 0, "fourth": null, "fourth_percent": 0}, "nominal_atomic_percent": {"In": 30.77, "O": 61.54, "Si": 7.69}, "method": "One cell of this glass, which learned potentials quenched from the melt and DFT then relaxed. One cell's values scatter about the glass's. Springs kept the hot anions from pairing. So fast a quench leaves more disorder than a real glass has, and the composition may really crystallise or unmix. VASP then calculated the cells in r²SCAN+rVV10 at one k-point, without spin. A cell counts as relaxed if no force is over 0.15 eV/Å. A learned potential proposes how the ions follow a strain or a field, and directions in which it slides are pinned. That can leave one cell's modulus a fifth too high. The moduli are Voigt's averages, an upper bound. Neighbours are counted within 1.32 times the cation's usual distance to its three nearest anions, and their means are over the cations. The mean bond length averages each kind of bond's median. The formation energy is from the elements' crystals and molecules, whose runs had their own cutoff and k-meshes, with no correction. The electrons' responses are plain r²SCAN's. ε∞ is from our DFT code, by perturbation theory on a 3×3×3 mesh, with the cells as VASP had relaxed them. The ions' part of κ is VASP's, with Born charges from a finite field at one k-point. The spectrum is VASP's, of independent electrons on a 3×3×3 mesh, with the empty bands raised by HSE06's shift. Tauc's line is fitted where α is 30,000 to 200,000 per cm, and no gap is given where it ends well below the cells' lowest transitions. The index is at 633 nm, from our DFT code's ε∞, with that spectrum's dispersion.", "check_against_measurements": {"summary": "Against measurements on dense films and bulk glasses of oxides and oxynitrides, this method's mean error, and its root-mean-square error in a change, were: density 1% low and 5% (45 cases); Young's modulus 18% low and 21% (29 cases); index 1% high and 3% (34 cases); dielectric constant κ 3% low and 37% (76 cases); Tauc gap 13% low and 23% (31 cases, and 1 with no value). Over amorphous materials of all sorts, they were 1% high and 2% for 50 bond lengths, and 1% high and 13% for 53 coordination numbers. No formation energy or thermal conductivity was compared. Those cases had ε∞ from VASP's finite field at one k-point, so the index and κ with our DFT code's ε∞ haven't been compared with measurements.", "properties": {"density": {"bar": "met", "least_change_taken_as_resolved": "12%"}, "Young's modulus": {"bar": "missed, with an error in a change of 21% (23% among films), against a bar of 11% and 64% for predicting no change", "least_change_taken_as_resolved": "26%"}, "refractive index": {"bar": "missed, with an error in a change of 4.1% among films, against a bar of 3.5% and 19% for predicting no change", "least_change_taken_as_resolved": "7%"}, "dielectric constant κ": {"bar": "missed, with an error in a change of 37% (45% among films), against a bar of 15% and 90% for predicting no change", "least_change_taken_as_resolved": "57%"}, "mean bond length": {"bar": "missed, with an error in a change of 2.7% among films, against a bar of 2% and 22% for predicting no change", "least_change_taken_as_resolved": "4%"}, "mean coordination number": {"bar": "missed, with an error in a change of 13% (15% among films), against a bar of 10% and 69% for predicting no change", "least_change_taken_as_resolved": "17%"}}}, "atoms_in_the_cell": {"In": 30, "O": 61, "Si": 8}, "density_g_per_cm3": 5.937, "youngs_modulus_gpa": 95.111, "mean_coordination": 5.395, "mean_bond_length_angstrom": 2.077, "formation_energy_ev_per_atom": -2.049, "static_dielectric_constant": 13.065, "refractive_index": 2.014, "bulk_modulus_gpa": 102.107, "shear_modulus_gpa": 35.364, "electronic_dielectric_constant": 3.882, "hse06_gap_between_levels_at_gamma_ev": 2.698, "failures": [], "structure_from_the_learned_potential": {"cubic_cell_side_angstrom": 10.97, "positions_angstrom": {"In": [[5.315, 6.918, 4.144], [0.071, 8.532, 3.599], [10.746, 0.085, 5.498], [1.157, 6.046, 1.931], [2.897, 8.411, 5.627], [8.004, 6.607, 2.379], [9.446, 0.576, 1.138], [8.89, 6.413, 5.802], [3.006, 9.392, 2.173], [4.492, 2.623, 8.726], [4.303, 1.136, 0.689], [2.99, 1.59, 5.498], [7.373, 1.67, 6.147], [3.482, 4.727, 6.452], [1.002, 6.565, 8.17], [1.713, 0.859, 9.84], [9.651, 1.269, 8.71], [7.16, 2.968, 0.515], [9.196, 2.936, 3.727], [9.402, 8.949, 7.818], [7.932, 9.43, 4.422], [6.093, 1.324, 3.246], [3.689, 3.562, 3.059], [3.882, 8.717, 9.858], [6.3, 7.82, 7.521], [0.768, 5.073, 5.191], [8.477, 4.982, 9.056], [6.129, 9.143, 1.31], [0.744, 8.988, 10.798], [6.728, 0.192, 9.345]], "O": [[1.03, 9.294, 5.298], [9.363, 1.68, 5.389], [3.603, 10.535, 5.973], [10.565, 10.661, 7.581], [3.217, 5.521, 2.203], [0.913, 6.625, 3.88], [4.858, 7.437, 6.061], [9.888, 8.254, 9.98], [4.871, 10.711, 2.19], [8.982, 3.993, 10.864], [4.882, 4.759, 4.807], [10.807, 5.165, 9.315], [7.843, 6.335, 7.705], [1.154, 8.116, 1.666], [10.683, 1.71, 2.434], [6.496, 3.549, 6.662], [6.602, 4.688, 9.95], [10.425, 7.309, 7.011], [7.916, 1.676, 2.12], [4.286, 7.813, 0.976], [10.941, 10.964, 10.584], [0.298, 4.258, 1.447], [8.619, 4.459, 2.307], [7.089, 3.101, 4.262], [2.679, 10.066, 0.133], [0.975, 4.421, 7.226], [5.834, 1.933, 10.199], [5.315, 7.08, 9.252], [6.803, 0.155, 4.791], [4.441, 4.728, 8.398], [5.214, 0.844, 7.748], [0.498, 2.374, 8.974], [9.773, 4.629, 5.001], [7.693, 9.112, 9.211], [5.305, 2.748, 1.761], [5.774, 5.974, 2.24], [7.96, 0.544, 7.739], [6.692, 8.311, 3.132], [1.953, 7.808, 9.521], [3.625, 8.161, 3.694], [2.777, 10.779, 8.437], [7.121, 5.727, 4.868], [7.915, 8.586, 6.333], [9.122, 7.525, 3.948], [9.834, 6.375, 1.171], [5.408, 10.137, 10.6], [3.168, 2.163, 10.311], [1.196, 1.341, 4.536], [2.376, 3.912, 4.712], [4.799, 9.275, 8.012], [7.443, 7.495, 0.396], [4.51, 2.086, 4.312], [8.407, 1.277, 10.388], [3.203, 2.754, 7.132], [9.427, 3.405, 7.989], [2.488, 1.942, 2.216], [9.748, 10.198, 3.798], [8.393, 9.73, 0.841], [2.294, 6.497, 6.481], [1.325, 10.557, 2.592], [4.34, 5.37, 10.928]], "Si": [[0.011, 3.812, 8.371], [4.091, 10.649, 7.522], [8.413, 8.583, 10.625], [4.44, 6.195, 1.334], [9.762, 4.744, 1.121], [6.422, 4.264, 5.199], [1.214, 1.179, 2.873], [5.239, 5.504, 9.585]]}}, "structure_relaxed_by_dft": {"cubic_cell_side_angstrom": 10.911, "positions_angstrom": {"In": [[5.201, 6.898, 4.202], [0.055, 8.479, 3.465], [10.616, 0.06, 5.446], [1.033, 5.942, 1.809], [2.819, 8.428, 5.643], [7.873, 6.463, 2.431], [9.41, 0.399, 1.344], [8.883, 6.458, 5.741], [2.993, 9.333, 2.173], [4.506, 2.698, 8.724], [4.316, 1.081, 0.69], [2.925, 1.61, 5.504], [7.283, 1.591, 6.21], [3.291, 4.662, 6.439], [1.076, 6.526, 8.156], [1.814, 0.882, 9.788], [9.722, 1.201, 8.836], [7.175, 2.876, 0.58], [9.062, 2.876, 3.676], [9.463, 8.879, 7.833], [7.887, 9.378, 4.36], [6.005, 1.262, 3.309], [3.661, 3.531, 2.999], [3.92, 8.877, 9.706], [6.364, 7.849, 7.478], [0.684, 5.001, 5.067], [7.941, 4.554, 8.564], [6.105, 9.024, 1.345], [0.789, 8.985, 10.7], [6.804, 0.098, 9.369]], "O": [[0.931, 9.242, 5.213], [9.242, 1.614, 5.348], [3.585, 10.485, 5.981], [10.615, 10.59, 7.562], [3.095, 5.471, 2.206], [0.821, 6.538, 3.761], [4.848, 7.626, 6.077], [9.911, 8.125, 9.97], [4.837, 10.616, 2.25], [8.766, 4.077, 10.564], [4.87, 4.774, 5.016], [0.266, 5.06, 9.39], [7.799, 6.322, 7.6], [1.169, 8.03, 1.578], [10.62, 1.734, 2.44], [6.726, 3.721, 6.81], [6.293, 4.633, 9.787], [10.413, 7.218, 7.013], [7.845, 1.557, 2.24], [4.233, 7.819, 1.026], [0.014, 0.029, 10.51], [0.156, 4.168, 1.289], [8.411, 4.299, 2.104], [6.985, 3.053, 4.403], [2.715, 10.125, 0.161], [0.933, 4.368, 7.065], [5.877, 1.874, 10.096], [5.172, 7.156, 9.137], [6.702, 0.079, 4.853], [4.186, 4.799, 8.343], [5.327, 1.162, 7.38], [0.615, 2.315, 8.878], [9.62, 4.595, 4.869], [7.729, 8.968, 9.204], [5.297, 2.699, 1.762], [5.628, 5.892, 2.287], [8.027, 0.557, 7.812], [6.604, 8.213, 3.169], [2.016, 7.988, 9.31], [3.501, 8.089, 3.718], [3.188, 10.795, 8.537], [7.106, 5.738, 4.761], [8.018, 8.593, 6.29], [9.068, 7.507, 3.879], [9.686, 6.321, 1.191], [5.437, 10.104, 10.636], [3.212, 2.238, 10.317], [1.173, 1.277, 4.518], [2.332, 3.852, 4.644], [5.296, 9.583, 8.004], [7.334, 7.357, 0.416], [4.449, 2.109, 4.322], [8.429, 1.204, 10.506], [3.102, 2.699, 7.19], [9.494, 3.349, 7.988], [2.48, 1.902, 2.198], [9.648, 10.184, 3.568], [8.393, 9.529, 0.895], [2.272, 6.512, 6.416], [1.265, 10.478, 2.526], [4.146, 5.463, 10.86]], "Si": [[0.134, 3.798, 8.369], [4.353, 10.756, 7.391], [8.412, 8.376, 10.616], [4.313, 6.196, 1.369], [9.582, 4.704, 0.92], [6.436, 4.315, 5.287], [1.194, 1.163, 2.855], [5.008, 5.585, 9.502]]}}, "run_times": ["r²SCAN response to a field in our DFT code, 4 runs (96 to 99 atoms): 27 to 31 s each on one H100."]}